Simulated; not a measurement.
{"formula": "LaCrMoO6", "space_group": "P-31c", "property": "orbital make-up of the electronic states", "method": {"name": "r²SCAN+U (U = 1 eV on Cr and 2.7 eV on Mo), with Löwdin's projections of the states", "program": "our DFT code", "known_error": "In our tests on eleven compounds of Cr to Ni, VASP's U, which acts on other orbitals than our DFT code's, gave the d states 1 to 9 points more of the valence edge, in one made the lowest empty state another band's, and moved the d states' centre up by up to 0.4 eV and the anion's p down by up to 0.6 in the five where those were compared, while another choice of orbitals often changes a share by 10 to 60% of itself."}, "notes": ["Our DFT code projects the states on free atoms' orbitals, made orthogonal by Löwdin's method, and our own script averages over energy, so counts and shares are approximate.", "A shell's centre is the mean energy of the middle 80% of its filled states, over all its element's atoms, and its marks are the means around their 10% and 90% points. Its count includes its share of the bonds, so a formally empty shell has one too.", "What a shell has below the lowest energy that is counted, as in the 2s bands of N, O and F, is left out, so its count can be short.", "Energies are from the valence-band top, and states are counted down to −12 eV. A shell may have gaps between its marks, so its centre is a mean and needn't be a level. Weight in a distant band can pull a mark far out, and the centre too.", "The U lowers the filled states of the shell that it acts on and raises the empty ones, so these figures depend on its size.", "The shares of the highest filled and the lowest empty state are means over any states that are degenerate with them. Those within 0.3 eV can differ, since a flatter band nearby can outweigh that state.", "The rest of the states lies in shells that aren't named, such as most elements' outer s, or in no orbital, as between the atoms. Most metals' empty p shells aren't projected on, so their neighbours' counts and shares take in part of that weight.", "The d shell of La is wide enough to take in part of the neighbours' states, so its weight in the filled states can be too high.", "The f shell of La is empty in the free atom, so its count is mixed in from other states, and its weight in the filled states depends much on the projection.", "The remaining notes are on the crystal's structure and ground state.", "In our tests on oxides, the gap in r²SCAN with a U missed measured ones by 0.5 eV on average, and was about as often too wide as too narrow.", "r²SCAN+U can choose the wrong magnetic order, or give one to a crystal that really has none."], "caution": "The crystal's structure or ground state is in some doubt; see the notes after the results.", "structure": {"cell": {"a": 5.152, "c": 10.308}, "sites": [["La", "2b", 0, 0, 0], ["Cr", "2c", "1/3", "2/3", 0.25], ["Mo", "2d", "2/3", "1/3", 0.25], ["O", "12i", 0.0083, 0.3792, 0.6456]], "relaxed_in": "r²SCAN+U (U = 1 eV on Cr and 2.7 eV on Mo)", "starting_structure": "a calculated one from the Open Quantum Materials Database"}, "values": {"filled_shells": {"La 5d": {"electrons_per_atom": 1.0, "centre_eV": -3.95, "lower_mark_eV": -5.8, "upper_mark_eV": -1.8}, "La 4f": {"electrons_per_atom": 0.2, "centre_eV": -2.8, "lower_mark_eV": -5.0, "upper_mark_eV": -1.1}, "Cr 3d": {"electrons_per_atom": 4.1, "centre_eV": -2.15, "lower_mark_eV": -5.3, "upper_mark_eV": -0.2}, "Mo 4d": {"electrons_per_atom": 3.2, "centre_eV": -5.33, "lower_mark_eV": -6.0, "upper_mark_eV": -2.8}, "O 2p": {"electrons_per_atom": 4.8, "centre_eV": -3.33, "lower_mark_eV": -5.6, "upper_mark_eV": -1.7}}, "shares_within_0.3_eV_of_the_valence_band_top_percent": {"Cr 3d": 59, "O 2p": 34, "Mo 4d": 2, "La 5d": 1, "La 4f": 1, "the rest": 3}, "shares_within_0.3_eV_of_the_conduction_band_bottom_percent": {"Mo 4d": 59, "O 2p": 25, "La 5d": 7, "Cr 3d": 3, "La 4f": 1, "the rest": 5}, "shares_of_the_highest_filled_state_percent": {"Cr 3d": 53, "O 2p": 42, "La 4f": 1, "La 5d": 1, "the rest": 2}, "shares_of_the_lowest_empty_state_percent": {"Mo 4d": 64, "O 2p": 18, "La 5d": 12, "the rest": 6}, "other_spins_edge_below_the_valence_band_top_eV": 1.39, "other_spins_edge_above_the_conduction_band_bottom_eV": 0.19, "top_and_bottom_have_opposite_spins": false}, "ground_state": {"method": "r²SCAN+U", "program": "our DFT code", "energy_above_hull_meV_per_atom": 51, "magnetic_order": "ferromagnetic", "kind_of_order_is_decided_in_this_method": false}, "notes_on_the_results": {"notes": ["The remaining notes are on the crystal's structure and ground state.", "The magnetic order is undecided, since the lowest states are too close to rank with confidence.", "The gap depends on the order: in r²SCAN+U and on the same k-points, another state, with opposed spins and no net moment, has a gap that is 0.13 eV wider."]}, "run_times": {"this_property": ["Our DFT code, r²SCAN+U single point with density of states (18 atoms, 108 k-points, 1,014-point k-mesh for the density of states, spin-polarised): 36 s on 16 vCPUs (AMD EPYC)."]}}